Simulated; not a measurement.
{"formula": "K2CoCl2F2", "space_group": "C2/m", "property": "Bader charges", "method": {"name": "r²SCAN+U (U = 2.3 eV on Co), with Bader's analysis of the density", "program": "our DFT code", "known_error": "In our tests on over 100 crystals, our DFT code's and VASP's mean charges of an element differed by 0.01 e in the median, and by about 0.3 e at most, in perchlorates, where our DFT code's match a calculation with all the electrons."}, "notes": ["A Bader charge is not an oxidation state: in a salt it's usually smaller, and in an alloy it also counts how the atoms share the space.", "Our own script averages the atoms' charges, and gives any maximum of the density on a bond between two like atoms of a non-metal or metalloid to those atoms.", "The remaining notes are on the crystal's structure and ground state.", "In our tests on five chlorides and bromides, the gap in r²SCAN with a U was up to 1.5 eV too narrow. We have tested no fluoride, whose gap may be several eV too narrow.", "r²SCAN+U can choose the wrong magnetic order, or give one to a crystal that really has none."], "caution": "The crystal's structure or ground state is in some doubt; see the notes after the results.", "values": {"mean_charges_e": {"K": 0.88, "Co": 1.39, "Cl": -0.76, "F": -0.81}, "mean_basin_volumes_Å3": {"K": 20.1, "Co": 10.6, "Cl": 31.4, "F": 15.4}}, "structure": {"cell": {"a": 12.495, "b": 3.826, "c": 7.046, "beta": 121.01}, "sites": [["K", "4i", 0.1808, 0, 0.7146], ["Co", "2a", 0, 0, 0], ["Cl", "4i", 0.4541, 0, 0.7226], ["F", "4i", 0.1715, 0, 0.0749]], "relaxed_in": "r²SCAN+U (U = 2.3 eV on Co)", "starting_structure": "a calculated one from the Alexandria database"}, "ground_state": {"method": "r²SCAN+U", "program": "our DFT code", "energy_above_hull_meV_per_atom": 40, "magnetic_order": "ferromagnetic", "kind_of_order_is_decided_in_this_method": false}, "notes_on_the_results": {"notes": ["The remaining notes are on the crystal's structure and ground state.", "The magnetic order is undecided, since the lowest states are too close to rank with confidence."]}, "run_times": {"this_property": ["Our DFT code, r²SCAN+U single point with Bader charges (7 atoms, 300 k-points, spin-polarised): 15 s on 16 vCPUs (Intel Xeon)."]}}